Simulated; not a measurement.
{"formula": "InAlN2", "space_group": "I-42d", "property": "point defect", "of": {"defect": "N on Al's site"}, "method": {"name": "r²SCAN supercell at one k-point, searched from several starting structures in PBEsol, corrected for its size, and set against HSE06's band edges", "program": "VASP 6.6.1, with our DFT code for the band edges and the permittivity, and pydefect 0.10.1 for the correction", "known_error": "This sort of defect wasn't checked systematically, but donors' levels deeper than 0.1 eV were 0.4 eV from measured ones on average, and anion vacancies' 0.6 eV; formation energies were 0.5 eV off for Schottky and Frenkel pairs, nearly all in halides, and a like calculation of neutral oxygen vacancies was 0.8 eV off."}, "notes": ["Charges from +2 to 0 were calculated, in a supercell of 80 atoms whose images lie 10.3 Å apart. There, at one mean-value k-point, away from Γ, VASP relaxed nine defect structures with PBEsol, and then, with r²SCAN, the best at each charge that the defect held. A relaxation stops, often at its first step in the second functional, once it is predicted to gain under 4 meV more in the first or 8 meV in the second, and that gain is counted. One that runs out of steps may have up to 50 meV left. The size correction (after Kumagai and Oba) uses a static permittivity of 10.1 to 10.4 by axis.", "The remaining notes are on the crystal's structure and ground state.", "The gap in r²SCAN is typically 20 to 30% too narrow, by our tests."], "caution": "Some of these results are doubtful; see the notes after them.", "structure": {"cell": {"a": 4.707, "c": 9.184}, "sites": [["In", "4a", 0, 0, 0], ["Al", "4b", 0, 0, 0.5], ["N", "8d", 0.2985, 0.25, 0.125]], "relaxed_in": "r²SCAN", "starting_structure": "a calculated one from the Alexandria database"}, "values": {"host_band_gap_eV": 2.54, "stable_charges": null, "transition_levels": [{"charges": "+2/+1", "above_valence_band_eV": 1.16, "below_conduction_band_eV": 1.37}, {"charges": "+1/0", "above_valence_band_eV": 2.33, "below_conduction_band_eV": 0.2}], "formation_energy_with_fermi_level_at_valence_band_top_eV": {"+2": 4.09, "+1": 5.25, "0": 7.59}, "formation_energy_with_fermi_level_in_mid_gap_eV": 6.52, "growth_for_these_energies": {"chemical_potentials_from_elements_at_0_K_eV": {"N": -0.2, "Al": -3.06}, "in_equilibrium_with": ["the phases into which the crystal would decompose, in its place", "elemental In", "solid AlN from the Materials Project"]}, "unpaired_electrons": {"+2": 0, "+1": 1, "0": 0}}, "ground_state": {"method": "r²SCAN", "program": "our DFT code", "energy_above_hull_meV_per_atom": 35, "magnetic_order": "none"}, "notes_on_the_results": {"notes": ["Aligned by the mean electrostatic potential, HSE06's valence-band top lies 0.59 eV below r²SCAN's, and its conduction-band bottom 0.11 eV above r²SCAN's, whose gap is 1.84 eV with the supercell's settings. Unless it is said below, a deep level stays put while those edges move, so its depth changes by that edge's shift.", "At a charge of +2, it has 4 N at 1.55 Å, where Al had 4 N at 1.90 Å. At a charge of +1, with one unpaired electron and 70% of the atoms' spin on two N, it has 3 N at 1.46 Å, where Al had 4 N at 1.90 Å (of which 1 N is now 2.47 Å away), and lies 0.4 Å off the site. At a charge of 0, it has 3 N at 1.47 to 1.53 Å, where Al had 4 N at 1.90 Å (of which 1 N is now 3.02 Å away), and lies 0.9 Å off the site.", "By these energies the crystal can't form from N₂ at 1000 K and 1 bar (−1.03 eV for N), so, of the growths that its competing phases allow, the one that needs the least of that gas is taken, whether or not it is the best. These energies put the crystal 35 meV per atom above its competing phases of other formulas, so it is taken as level with them, which narrows the chemical potentials' range or fixes them.", "At a charge of +2 the defect can capture an electron from the conduction-band bottom, which frees 1.37 eV. Its luminescence isn't settled, since with the atoms held the charge of +1 didn't stay on the defect, so these numbers are only for information. The atoms then move, by 4.1 amu^½ Å in mass-weighted distance, and give 1.39 eV to phonons, which is more than that, so it gives off no light. Of that relaxation, 0.17 eV is the correction for the cell's size, mostly for the ions' polarisation beyond it. The motion and its forces are only those within the cell. By the forces that set off that motion, the phonons' mean energy is 10 meV, and so the Huang–Rhys factor is 135. The two states' parabolas cross 0.00 eV up, which is the classical barrier to capture without light. Any error in HSE06's gap passes into these energies.", "No run was made at a negative charge, since the search stops where PBEsol shows no level of the defect's own for more electrons, so such a state isn't ruled out.", "A separate search, for the crystal's doping limits, found this defect lower, with a formation energy at the valence-band top of 3.18 eV at a charge of +3. So which charges are stable isn't settled, nor is any level or energy that this undercuts.", "These numbers aren't settled, and are only for information. The charges that came out stable are +2, +1 and 0.", "Only the nearest neighbours are listed, so longer bonds may be left out. HSE06 often makes so wide a gap too narrow, by a few tenths of an eV or, in the widest, by over 2 eV, so levels may lie further from one edge or both than is given, and one just inside the true gap may be missed. The edges' error also passes into the formation energies of charged states, and of those with a shallow or localised carrier.", "The remaining notes are on the crystal's structure and ground state.", "Another structure of this formula, one from the Materials Project in space group Pna2_1, lies 22 meV per atom below the crystal."]}, "run_times": {"this_property": ["Our DFT code, r²SCAN single point (8 atoms, 5×5×5 k-mesh): 5 s on 4 vCPUs (AMD EPYC).", "Our DFT code, HSE06 single point (8 atoms, 5×5×5 k-mesh): 16 s on 16 vCPUs (AMD EPYC).", "Our DFT code, r²SCAN single point with band energies (8 atoms, 6×6×6 k-mesh, bands at 4 k-points): 7 s on 4 vCPUs (AMD EPYC).", "Our DFT code, r²SCAN DFPT Γ-point phonons, permittivity and Born charges with their ground state (8 atoms, 128 k-points, further k-points of its own for the field's response): 21 s on 16 vCPUs (AMD EPYC).", "pydefect, finite-size charge corrections, 9 runs: 2 s each on 4 vCPUs, summing to 18 s.", "Its runs, timed or not, include those on the perfect crystal, and any on an element, but not those behind its hull of competing phases."]}}